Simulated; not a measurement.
{"formula": "LaPt2Si3", "space_group": "I4/mmm", "property": "orbital make-up of the electronic states", "method": {"name": "r²SCAN, with Löwdin's projections of the states", "program": "our DFT code", "known_error": "In our tests on 61 crystals, our DFT code and VASP agreed within 0.05 eV on a centre and 1 point on a share nine times in ten, but another choice of orbitals often changes a share by 10 to 60% of itself, and typically moves a centre by 0.1 eV, or by 0.3 for an early metal's d and 0.7 for a metal's p."}, "notes": ["Our DFT code projects the states on free atoms' orbitals, made orthogonal by Löwdin's method, and our own script averages over energy, so counts and shares are approximate.", "A shell's centre is the mean energy of the middle 80% of its filled states, over all its element's atoms, and its marks are the means around their 10% and 90% points. Its count includes its share of the bonds, so a formally empty shell has one too.", "Energies are from the Fermi level, and states are counted down to −12 eV, or −17 for La 5d and Si 3p. A shell may have gaps between its marks, so its centre is a mean and needn't be a level. Weight in a distant band can pull a mark far out, and the centre too.", "Densities of states are of both spins, and are converged to about 5%, except beside narrow peaks and in dips. Those at the Fermi level are averaged over about 0.1 eV, so beside a steep edge they take in its tail.", "The rest of the states lies in shells that aren't named, such as most elements' outer s, or in no orbital, as between the atoms. Most metals' empty p shells aren't projected on, so their neighbours' counts and shares take in part of that weight.", "The d shell of La is wide enough to take in part of the neighbours' states, so its weight in the filled states and at the Fermi level can be too high.", "The f shell of La is empty in the free atom, so its count is mixed in from other states, and its weight in the filled states and at the Fermi level depends much on the projection.", "These states are calculated without spin–orbit coupling, which would split Pt 5d."], "structure": {"cell": {"a": 4.204, "c": 24.948}, "sites": [["La", "4e", 0, 0, 0.1481], ["Pt", "4d", 0, 0.5, 0.25], ["Pt", "4e", 0, 0, 0.4053], ["Si", "4e", 0, 0, 0.3047], ["Si", "8g", 0, 0.5, 0.0468]], "relaxed_in": "r²SCAN", "starting_structure": "a calculated one from the Alexandria database"}, "values": {"filled_shells": {"La 5d": {"electrons_per_atom": 2.3, "centre_eV": -2.91, "lower_mark_eV": -8.2, "upper_mark_eV": -0.3}, "La 4f": {"electrons_per_atom": 0.2, "centre_eV": -2.29, "lower_mark_eV": -6.0, "upper_mark_eV": -0.2}, "Pt 5d": {"electrons_per_atom": 8.9, "centre_eV": -4.32, "lower_mark_eV": -6.3, "upper_mark_eV": -2.0}, "Si 3p": {"electrons_per_atom": 2.8, "centre_eV": -3.85, "lower_mark_eV": -8.0, "upper_mark_eV": -0.7}}, "states_at_the_fermi_level_per_eV_per_atom": 0.58, "mean_states_per_eV_per_atom_in_ranges_from_the_fermi_level": {"−1.5 to 0 eV": 0.49, "−0.3 to 0 eV": 0.6, "0 to 0.3 eV": 0.45, "0 to 1.5 eV": 0.3}, "shares_at_the_fermi_level_percent": {"Si 3p": 35, "Pt 5d": 25, "La 5d": 25, "La 4f": 3, "the rest": 12}, "states_at_the_fermi_level_per_eV_per_atom_of_its_element": {"La 5d": 0.86, "La 4f": 0.12, "Pt 5d": 0.43, "Si 3p": 0.4}}, "ground_state": {"method": "r²SCAN", "program": "our DFT code", "energy_above_hull_meV_per_atom": 95, "magnetic_order": "none"}, "notes_on_the_results": {"notes": ["Within 1.5 eV of the Fermi level the density of states, per eV and atom and averaged over about 0.1 eV, is highest (0.60) at −0.15 eV. Within 1.5 eV of the Fermi level it is lowest (0.18) at +1.05 eV."]}, "run_times": {"this_property": ["Our DFT code, r²SCAN single point with density of states (12 atoms, 9×9×9 k-mesh, 16×16×16 k-mesh for the density of states): 23 s on 16 vCPUs (AMD EPYC)."]}}